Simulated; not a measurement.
{"formula": "CrTi2O5", "space_group": "P-1", "property": "electric field gradients and quadrupole couplings", "method": {"name": "r²SCAN+U (U = 1 eV on Cr and 1.4 eV on Ti)", "program": "dft", "known_error": "In our tests on 74 crystals, none a known magnet or with a U, 83 quadrupole couplings lay typically 10% from the measured ones, but small ones can be far off, and in four salts with nearly degenerate d orbitals Fe's Mössbauer splittings were mostly 1.6 to 3 times too large."}, "notes": ["The gradients are for atoms at rest. Vzz is the tensor's principal value of largest size. A coupling is the size of eQVzz/h, for the isotope's tabulated quadrupole moment Q (Stone, IAEA, INDC(NDS)-0833, 2021). A site's number counts its element's sites in the structure's order.", "The gradients are those of the magnetic state, whose order, uneven filling of the orbitals or slight distortion can give a site a gradient or an asymmetry that the structure's symmetry forbids. Where it makes a site's atoms differ, the largest is given. An NQR line leaves out the hyperfine field of that order, which would split it.", "The remaining notes are on the crystal's structure and ground state.", "In our tests on oxides, the gap in r²SCAN with a U missed measured ones by 0.5 eV on average, and was about as often too wide as too narrow.", "r²SCAN+U can choose the wrong magnetic order, or give one to a crystal that really has none.", "With a U, an order of the d orbitals can distort a crystal far more than it really does."], "caution": "Some of these results are doubtful; see the notes after them.", "values": {"sites": {"Cr1": {"Vzz_1e21_V_per_m2": 0.96, "asymmetry": 0.71, "isotope": "53Cr", "quadrupole_coupling_size_MHz": 3.48, "highest_NQR_line_MHz": 1.88}, "Cr2": {"Vzz_1e21_V_per_m2": 1.03, "asymmetry": 0.73, "isotope": "53Cr", "quadrupole_coupling_size_MHz": 3.73, "highest_NQR_line_MHz": 2.02}, "Ti1": {"Vzz_1e21_V_per_m2": -2.26, "asymmetry": 0.61, "Vzz_axis": "at 53° to its shortest bond (to O)", "isotope": "49Ti", "quadrupole_coupling_size_MHz": 13.5, "highest_NQR_line_MHz": 2.77}, "Ti2": {"Vzz_1e21_V_per_m2": 5.58, "asymmetry": 0.15, "Vzz_axis": "at 19° to its shortest bond (to O)", "isotope": "49Ti", "quadrupole_coupling_size_MHz": 33.3, "highest_NQR_line_MHz": 7.13}, "O1": {"Vzz_1e21_V_per_m2": -3.19, "asymmetry": 0.78, "isotope": "17O", "quadrupole_coupling_size_MHz": 1.97, "highest_NQR_line_MHz": 0.541}, "O2": {"Vzz_1e21_V_per_m2": -4.34, "asymmetry": 0.33, "isotope": "17O", "quadrupole_coupling_size_MHz": 2.69, "highest_NQR_line_MHz": 0.789}, "O3": {"Vzz_1e21_V_per_m2": -2.89, "asymmetry": 0.76, "isotope": "17O", "quadrupole_coupling_size_MHz": 1.79, "highest_NQR_line_MHz": 0.493}, "O4": {"Vzz_1e21_V_per_m2": -2.96, "asymmetry": 0.59, "isotope": "17O", "quadrupole_coupling_size_MHz": 1.83, "highest_NQR_line_MHz": 0.518}, "O5": {"Vzz_1e21_V_per_m2": 3.37, "asymmetry": 0.82, "isotope": "17O", "quadrupole_coupling_size_MHz": 2.08, "highest_NQR_line_MHz": 0.568}}}, "structure": {"cell": {"a": 5.026, "b": 5.701, "c": 7.045, "alpha": 70.37, "beta": 89.7, "gamma": 64.17}, "sites": [["Cr", "1a", 0, 0, 0], ["Cr", "1b", 0, 0, 0.5], ["Ti", "2i", 0.36, 0.2704, 0.2731], ["Ti", "2i", 0.3753, 0.2655, 0.7734], ["O", "2i", 0.0485, 0.6176, 0.1532], ["O", "2i", 0.1923, 0.008, 0.2483], ["O", "2i", 0.2553, 0.1692, 0.5427], ["O", "2i", 0.3463, 0.6326, 0.6559], ["O", "2i", 0.4126, 0.8533, 0.9346]], "relaxed_in": "r²SCAN+U (U = 1 eV on Cr and 1.4 eV on Ti)", "starting_structure": "a calculated one from the Materials Project"}, "ground_state": {"method": "r²SCAN+U", "program": "dft", "energy_above_hull_meV_per_atom": 0, "magnetic_order": "antiferromagnetic", "kind_of_order_is_decided_in_this_method": false}, "notes_on_the_results": {"notes": ["Where the asymmetry is near 1, Vzz's sign and axis say little.", "The remaining notes are on the crystal's structure and ground state.", "The crystal's relaxation began in space group C2/c with 16 atoms in the primitive cell, and didn't keep that symmetry.", "The lowest calculated mixture of competing phases rests on the fitted energy of Cr, with which that metal's compounds are usually off by 0.1 eV for each of its atoms, and seldom by over 0.3. Alloys and other metal-rich compounds of Cr are left out in r²SCAN+U, and one of them might lower the mixture.", "Against the structure on which the magnetic orders were first compared, the lowest one's relaxation strains the crystal by up to 1.0% and shifts atoms by up to 0.09 Å.", "The electrons with a U may settle in several states, and this is the lowest that a search found in this cell."]}, "run_times": {"this_property": ["r²SCAN+U single point with electric field gradients (32 atoms, 120 k-points, spin-polarised): 59 s on 16 vCPUs (AMD EPYC)."]}}